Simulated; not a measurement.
{"formula": "YF3", "space_group": "Pnma", "property": "relaxed structure and ground state", "method": {"name": "PBE", "program": "dft", "in_general": "The crystal is relaxed with density functional theory in a plane-wave PAW code, using PBE, a GGA functional, with spin. DFT starts from a learned potential's guess (PET-MAD or PET-OMat) where that lies near the starting structure, and from the starting structure too where the guess goes far. A few collinear magnetic orders are tried wherever a moment survives, and the relaxation keeps the starting symmetry unless such an order lowers it. All this is at 0 K, for perfectly ordered crystals, without zero-point energy, spin–orbit coupling, a Hubbard U or long-range dispersion forces."}, "values": {"volume_Å3_per_atom": 12.94, "density_g_per_cm3": 4.68, "formation_energy_eV_per_atom": -4.112, "band_gap_eV": 7.61, "least_direct_gap_eV": 7.66, "magnetic_order": "none"}, "structure": {"cell": {"a": 6.187, "b": 6.926, "c": 4.833}, "sites": [["Y", "4c", 0.1359, 0.25, 0.0369], ["F", "4c", 0.4623, 0.25, 0.864], ["F", "8d", 0.1599, 0.5644, 0.8457]], "relaxed_in": "PBE", "starting_structure": "a measured one from the Crystallography Open Database", "before_relaxation": {"space_group": "Pnma", "cell": {"a": 6.353, "b": 6.85, "c": 4.393}, "sites": [["Y", "4c", 0.134, 0.25, 0.059], ["F", "4c", 0.472, 0.25, 0.899], ["F", "8d", 0.165, 0.56, 0.863]]}}, "measured": ["Measured at an unlisted temperature: a = 6.353 Å, b = 6.850 Å and c = 4.393 Å (Zalkin and Templeton, Journal of the American Chemical Society 75, 2453, 1953; COD 4124705). The relaxed volume is 8.3% larger. In the measured cell, the relaxed fractional coordinates put every atom within 0.17 Å of its measured place."], "notes_on_the_results": {"notes": ["Relaxed YF₃: space group Pnma, 16 atoms in the primitive cell, 12.94 Å³ per atom, 4.68 g/cm³", "Neighbours: Y has 8 F at 2.19 to 2.37 Å [1 more F at 3.09 Å]. F1 has 2 Y at 2.19 and 2.22 Å (141° apart). F2 has 3 Y (1 at 2.31, 1 at 2.34 and 1 at 2.37 Å). The shortest Y–Y distance is 3.72 Å.", "Formation energy: −4.112 eV per atom, from hcp Y (space group P6_3/mmc) and F₂ molecules.", "Magnetism: no moments survive from a start with parallel spins.", "Band gap (PBE): 7.61 eV, indirect, from the zone-boundary point k = (0, 0, 0.5) to Γ. The least direct gap is 7.66 eV, at Γ. Here k is in the reciprocal axes of the conventional cell."]}, "run_times": {"this_calculation": ["PBE single point, 2 runs (16 atoms): 14 s (48 k-points, spin-polarised) and 18 s (200 k-points) on 4 vCPUs (Intel Xeon).", "PBE relaxation, 2 runs (16 atoms, 48 k-points): 9 s (2 steps) and 21 s (11 steps) on 4 vCPUs (Intel Xeon).", "PBE single point with band energies, 2 runs (16 atoms, 48 k-points): 11 s (bands at 8 k-points) and 15 s (bands at 73 k-points) on 4 vCPUs (Intel Xeon).", "Together these used 5.9 vCPU-minutes."]}}